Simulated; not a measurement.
{"formula": "PdPt3S8", "space_group": "R-3m", "property": "band gap", "method": {"name": "HSE06, without phonons or spin–orbit coupling, but for the values that name the coupling", "program": "dft", "known_error": "In our tests on nine compounds of Pd, Pt or Ir without moments, none an oxide, fluoride or chloride, HSE06 missed the measured gap by 0.3 eV on average, either way."}, "notes": ["HSE06's band edges were sought on its k-mesh, at points where the ground state's bands lie at or near their edges, and where its own levels pointed to a narrower gap. So a place that symmetry doesn't fix is usually taken from those bands, and is only rough.", "The change that spin–orbit coupling makes to the gap is from HSE06 made self-consistent with it.", "Coordinates of k are in the reciprocal axes of the conventional cell."], "structure": {"cell": {"a": 7.046, "c": 16.555}, "sites": [["Pd", "3a", 0, 0, 0], ["Pt", "9e", 0.5, 0, 0], ["S", "6c", 0, 0, 0.2581], ["S", "18h", 0.1662, 0.8338, 0.5913]], "relaxed_in": "r²SCAN+rVV10", "starting_structure": "a calculated one from the Alexandria database"}, "values": {"band_gap_eV": 0.99, "gap_type": "indirect", "valence_top_at": "near k = (0.12, 0.12, 0)", "conduction_bottom_at": "zone-boundary point k = (0, 0.5, 1)", "least_direct_gap_eV": 1.27, "least_direct_gap_at": "zone-boundary point k = (0, 0.5, 1)", "band_gap_with_spin_orbit_eV": 0.99, "least_direct_gap_with_spin_orbit_eV": 1.25}, "ground_state": {"method": "r²SCAN+rVV10", "program": "dft", "energy_above_hull_meV_per_atom": 34, "band_gap_eV": 0.57, "band_gap_with_spin_orbit_eV": 0.55, "magnetic_order": "none"}, "notes_on_the_results": {"notes": ["The remaining notes are on the crystal's structure and ground state.", "The crystal's relaxation began in space group C2/m with 12 atoms in the primitive cell, and ended within 0.03 Å of the higher symmetry of space group R-3m."]}, "run_times": {"this_property": ["HSE06 single point with band energies, 2 runs (12 atoms): 12 s (16 k-points, bands at 2 k-points) and 39 s (4×4×4 k-mesh, bands at 4 k-points) on 16 vCPUs (AMD EPYC).", "HSE06 single point (12 atoms, 4×4×4 k-mesh): 63 s on 16 vCPUs (AMD EPYC).", "HSE06+SOC single point with band energies (12 atoms, 16 k-points, bands at 2 k-points): 1.8 min on 16 vCPUs (AMD EPYC).", "Together these used 59 vCPU-minutes."]}}